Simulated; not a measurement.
{"formula": "YIrCuSi2", "space_group": "I-4m2", "property": "electric field gradients and quadrupole couplings", "method": {"name": "r²SCAN", "program": "dft", "known_error": "These runs use's own PAW data, which differ from the ground state's."}, "notes": ["The gradients are for atoms at rest. Vzz is the tensor's principal value of largest size. A coupling is the size of eQVzz/h, for the isotope's tabulated quadrupole moment Q (Stone, IAEA, INDC(NDS)-0833, 2021).", "Spin–orbit coupling is left out, which can move the gradients at and beside Ir. In our tests it moved some heavy elements' by next to nothing, and Bi's in Bi₂Se₃ by over half."], "caution": "Some of these results are doubtful; see the notes after them.", "values": {"sites": {"Y": {"Vzz_1e21_V_per_m2": -1.49, "asymmetry": 0.0}, "Ir": {"Vzz_1e21_V_per_m2": -14.3, "asymmetry": 0.0, "Vzz_axis": "along c", "isotope": "191Ir", "quadrupole_coupling_size_MHz": 282, "highest_NQR_line_MHz": 141}, "Cu": {"Vzz_1e21_V_per_m2": 2.96, "asymmetry": 0.0, "isotope": "63Cu", "quadrupole_coupling_size_MHz": 15.8, "highest_NQR_line_MHz": 7.89}, "Si": {"Vzz_1e21_V_per_m2": -1.94, "asymmetry": 0.05}}}, "structure": {"cell": {"a": 4.028, "c": 9.916}, "sites": [["Y", "2a", 0, 0, 0], ["Ir", "2c", 0, 0.5, 0.25], ["Cu", "2d", 0, 0.5, 0.75], ["Si", "4e", 0, 0, 0.3799]], "relaxed_in": "r²SCAN", "starting_structure": "a calculated one from the Alexandria database"}, "ground_state": {"method": "r²SCAN", "program": "dft", "energy_above_hull_meV_per_atom": 74, "magnetic_order": "none"}, "notes_on_the_results": {"notes": ["By Löwdin's projections in the DFT code, Ir's d orbitals hold 8.20 electrons, and dxy + dx²−y² − (dxz + dyz)/2 − dz² is −0.06, with z along the axis of Vzz. These counts move charge from anions to cations, so they compare only between sites with like neighbours, and to about 0.03 electron. A positive imbalance makes Vzz more positive, but uneven p orbitals, which aren't counted, often outweigh it.", "The gradient at Ir is less sure than the known error says.", "At Y, Cu and Si, a coarser mesh of k-points may change the gradient by up to a quarter, or by 0.04 × 10²¹ V/m² where it is small."]}, "run_times": {"this_property": ["r²SCAN single point with electric field gradients (5 atoms, 4,800 k-points): 56 s on 4 vCPUs (Intel Xeon).", "r²SCAN single point with electric field gradients on a coarser k-mesh as a check (5 atoms, 2,304 k-points): 25 s on 4 vCPUs (Intel Xeon).", "r²SCAN single point (5 atoms, 1,125 k-points): 16 s on 4 vCPUs (Intel Xeon).", "Together these used 6.5 vCPU-minutes."]}}